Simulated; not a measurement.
{"formula": "TbCoSi", "space_group": "Pnma", "property": "electric field gradients and quadrupole couplings", "method": {"name": "r²SCAN", "program": "our DFT code", "known_error": "In our tests on 74 crystals, none a known magnet or with a U, 83 quadrupole couplings lay typically 10% from the measured ones, but small ones can be far off, and in four salts with nearly degenerate d orbitals Fe's Mössbauer splittings were mostly 1.6 to 3 times too large."}, "notes": ["The gradients are for atoms at rest. Vzz is the tensor's principal value of largest size. A coupling is the size of eQVzz/h, for the isotope's tabulated quadrupole moment Q (Stone, IAEA, INDC(NDS)-0833, 2021).", "The gradients are those of the magnetic state, whose order, uneven filling of the orbitals or slight distortion can give a site a gradient or an asymmetry that the structure's symmetry forbids. Where it makes a site's atoms differ, the largest is given. An NQR line leaves out the hyperfine field of that order, which would split it.", "In our tests on five metals of lanthanides with 4f in the core, each relaxed in both codes, our DFT code's and VASP's gradients at atoms other than the lanthanide and Pt differed by up to a quarter, and small ones and their asymmetries by more.", "Any hyperfine field from the 4f moments of Tb is left out.", "The remaining notes are on the crystal's structure and ground state.", "A real form can lie above another if it is made at high pressure or temperature. DFT can also misrank two forms, as r²SCAN puts rutile above anatase, and hcp Co above bcc.", "Tb is calculated as trivalent, with its 4f electrons held in the core, so their moment and levels are left out. Its PAW file is pslibrary's, regenerated with an added f projector that was set by agreement with VASP.", "r²SCAN puts the magnetic metals Cr, Fe and Co too low in energy beside many of their compounds, so one that has been made can seem unstable, most of all where that element is among its competing phases.", "r²SCAN can give a metal moments that are too large, or that the real one lacks, and can choose the wrong order."], "caution": "Some of these results are doubtful; see the notes after them.", "values": {"sites": {"Tb": {"Vzz_1e21_V_per_m2": null}, "Co": {"Vzz_1e21_V_per_m2": 4.66, "asymmetry": 0.99, "isotope": "59Co", "quadrupole_coupling_size_MHz": 47.3, "highest_NQR_line_MHz": 9.06}, "Si": {"Vzz_1e21_V_per_m2": 1.66, "asymmetry": 0.08}}}, "structure": {"cell": {"a": 7, "b": 4.243, "c": 6.739}, "sites": [["Tb", "4c", 0.0252, 0.25, 0.1864], ["Co", "4c", 0.3537, 0.25, 0.9304], ["Si", "4c", 0.1911, 0.25, 0.6087]], "relaxed_in": "r²SCAN", "starting_structure": "a calculated one from the Materials Project"}, "ground_state": {"method": "r²SCAN", "program": "our DFT code", "energy_above_hull_meV_per_atom": 50, "magnetic_order_without_4f_moments": "antiferromagnetic"}, "notes_on_the_results": {"notes": ["In 10²¹ V/m², Vzz comes out as +13.3 (asymmetry 0.72) at Tb. That isn't given as a value, since the 4f electrons are frozen as a round shell, which leaves out their own gradient.", "By Löwdin's projections, Co's d orbitals hold 7.89 electrons, and dxy + dx²−y² − (dxz + dyz)/2 − dz² is +0.13, with z along the axis of Vzz. These counts move charge from anions to cations, so they compare only between sites with like neighbours, and to about 0.03 electron. A positive imbalance makes Vzz more positive, but uneven p orbitals, which aren't counted, often outweigh it.", "At Si, a coarser mesh of k-points may change the gradient by up to a quarter, or by 0.04 × 10²¹ V/m² where it is small.", "Where the asymmetry is near 1, Vzz's sign and axis say little.", "The remaining notes are on the crystal's structure and ground state.", "The crystal lies 50 meV per atom above another structure of this formula, one from the Materials Project in space group P4/nmm."]}, "run_times": {"this_property": ["Our DFT code, r²SCAN single point with electric field gradients, 2 runs (12 atoms, spin-polarised): 58 s (450 k-points) and 94 s (924 k-points) on 16 vCPUs (AMD EPYC).", "Our DFT code, r²SCAN single point (12 atoms, 450 k-points, spin-polarised): 67 s on 16 vCPUs (AMD EPYC).", "Together these used 58 vCPU-minutes."]}}